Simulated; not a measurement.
{"film": "CuAl", "face": "η₂-CuAl(001)", "precursor": "Cu(acac)2", "co_reactants": ["Al(N(CH3)2)3", "H2"], "abbreviations": {"Hacac": "acetylacetone (enol), C5H8O2", "acac": "acetylacetonate, C5H7O2"}, "about": "A calculated cycle of thermal atomic layer deposition (ALD), in growth on one face of the film itself, so it says nothing of nucleation on another material. Its values are calculated, and use a measurement only where they say so. The precursor and the process may never have been tried, and volatility wasn't calculated. * marks an adsorbed species, (g) a gas and (s) a solid. Formulas show which atoms are joined, and no multiple bonds.", "caveat": "In rev-vdW-DF2's tests of this slab with Cl, CO and an adatom, a finer k-mesh than the energies' moved an energy of adsorption by up to 0.02 eV (1.6%), a wider cell (where the site was the same) by 0.01 eV (1.1%), and more held layers by 0.05 eV (3.6%), where the percentages are of those energies' mean size. The film is taken to be this form of the crystal, though it may grow in another, or be amorphous.", "series": ["Thermal ALD on η₂-CuAl(001) with Al(N(CH3)2)3 and then H2, in which the metal's precursor changes", "Thermal ALD on η₂-CuAl(001) from Cu(acac)2, in which the co-reactant changes", "Thermal ALD from Cu(acac)2 and Al(N(CH3)2)3 and then H2, in which the film or its face changes"], "conditions": "Cu(acac)2 at 10 Pa for 2 s, then Al(N(CH3)2)3 at 100 Pa for 10 s, then H2 at 100 Pa for 10 s, each followed by 5 s in vacuum. Single Al(N(CH3)2)3 units are in equilibrium with larger molecules, which are taken to land as such units with no barrier.", "method": {"slab": "The slab was cut from the crystal at rev-vdW-DF2's lattice (a = 12.064, b = 4.085, c = 6.914 Å), and is 11.3 Å thick, with its lowest 70% of atoms held and Al and Cu outermost. That cell is monoclinic, with β = 124.9°. In rev-vdW-DF2 it had the lowest surface energy of 43 endings of 6 low-index faces that aren't polar, each in its smallest cell, at chemical potentials midway between those of the film's equilibria with its two neighbouring solids.", "dft": "Plane-wave PAW DFT in our DFT code. Each adsorbed fragment and each step was calculated alone on a slab about 11 to 14 Å wide. Learned potentials proposed poses and paths, and rev-vdW-DF2 gave the structures and the adsorbates' harmonic vibrations. r²SCAN+rVV10, optB88-vdW and RPBE are single points on those. optB88-vdW is close kin to rev-vdW-DF2, so their agreement shows little. RPBE has no dispersion, and can leave a molecule unbound on those structures, which acts as a false barrier to its landing, so its kinetics means little for bulky precursors.", "network": "The steps were listed by rule: the loss of each ligand, the scissions of small fragments, chosen transfers of H and of ligands, and the ways to volatile products. A step outside that list may be faster. A metal complex or silane that any of our cycles doses is taken only in the pose in which it lands, even where a step makes it on the face. Some have a form that is lower by 0.2 to about 2 eV, so such a step can be far too slow. A larger ligand breaks down only by the one or two routes that a rough search with the learned potential PET-MAD found easiest, and takes H in one order. That choice matters: for one Ru precursor, adding other cycles' carbon fragments cut the growth 7 to 600 times, and the precursor's own deposition thousands of times. The co-reactant by itself runs on all this cycle's steps, which depend on the precursor's ligands, so its own deposit, and whether growth counts as self-limited, can differ greatly between cycles on one face.", "rates": "Harmonic transition-state theory, on the adsorbates' own modes less a saddle's lowest, with those under 50 cm⁻¹ raised to that, and ideal gases with their full entropy. There's no tunnelling, and equivalent paths count once. Diffusion and a molecule's landing in its adsorbed state are assumed to have no barrier. An atom joins or leaves a solid, with no barrier, as a bare adatom. On a flat face a lone one usually lies well above the solid, so the last ligand may leave more easily at a real step or island. A metal atom can also do so with one of the face's O, as at a kink, and in a further run with one halogen. Either can give etching, which may or may not be real. Where DFT's layers of a compound film's own elements, or of Al or Zn, gather into islands, atoms also pass straight between those and the solids, which can speed etching as well as growth, though a step's values are a lone adatom's. Other atoms first have to leave theirs.", "simulation": "Our own mean-field rate equations, with 15 sites a nm² and nothing fitted to measurements, ran from the clean face for up to 100 cycles. Residues can go on building up for thousands, so even a growth that isn't marked as still changing may later fall, or stop. By-products never return, one with a metal, Si or B but no C or H leaves no faster than its vapour pressure in that functional allows (where it isn't also a reactant, and the calculated solids and 100 Pa of O2 can make it up; RPBE's is often many powers of ten above the others', and can give false etching), and the face keeps its structure. In a cycle, residues stay on top and block the face, and a solid that their chemical potentials favour is only noted. The precursor was also run by itself, on the steps that all its cycles on this face share, and once more with its metal's carbides, nitrides, oxides and phosphides free to grow and one atomic layer of the film within reach. Any carbon of its own can also become graphite, with no barrier, in a third such run, and in no other. In those three its own O, and its N except on a nitride, are crowded as its other fragments are. No other solid has a surface of its own, so the model can miss the growth of an oxide that ends a real window. The cycles ended sooner only where they repeated exactly, or were very slow to integrate. Any others are marked as still changing if their deposit varied by over 5% plus 0.005 atoms a nm² in the last 30, unless they swing. A swing's mean can depend on the time steps. The metal and each calculated compound of the film's two elements can grow, with no barrier to nucleation or to mixing, though a bare metal atom reaches a compound only through its pure solid, and one atomic layer of the earlier film can react in each cycle, or in the whole of a reactant's run by itself. Many windows rest on that depth. Bare foreign adatoms that are under 1e-20 a site name no solid, unless the face also holds islands of them, or bare carbon chains.", "crowding": "A fragment's binding weakens as in DFT's layers of it, or of one with the same two or more atoms other than H, and steeply beyond the densest, which a small cell can make too sharp for a large ligand. Any other, and NH3, is raised by the layer's spreading pressure times its van der Waals footprint, and if it's volatile by at most its binding. Any attraction in DFT's layers is left out, unless single atoms gather into islands. A gas with a calculated vapour pressure counts as volatile above 1e-4 Pa, a sharp switch that can itself start or stop the growth. Only this cycle's own layers lend their curves, so another cycle on this face may crowd the same fragment differently. A molecule that may lie on top of the layer takes almost no room, so one that evaporates slowly can pile up past a layer. A metal complex's saddle is raised as its reactants are, and any other by the mean of its two sides. There are no hydrogen bonds between unlike species, so NH3 and H2O are hindered too much. In 5678 of our rev-vdW-DF2 calculations of a fragment or a saddle in a layer of another, made after this rule was chosen, the mean rise was 0.52 eV, and 0.80 eV by this rule, whose mean error was 0.50 eV (77% of the rises' mean size). 40% of those layers were of O, CO, Cl or F, and 75% on pure metals. A full layer can jam, since a step's products need their whole size in it, which can give a false lack of growth. Growth can be very sensitive to those sizes: making one residue 7% smaller cut one cycle's a hundredfold, and giving fragments that differ only in H their own sizes, in place of one, moved some onsets by over 200 K, in several functionals alike. The model also assumes that H crowds only H, that bare metal atoms crowd only each other, that a co-reactant's own O, N, halogen, Si, B, Al or Zn species crowd only each other (but for O beside a halide or oxide precursor), and that all the rest crowd each other. In DFT's layers those groups do crowd each other. The assumption stands in for a real layer's defects and for reactions on top of it, so the groups' amounts can add up to more than a real face holds. One further run has a single group. Where a layer was calculated in two cells, and its lone fragment binds more strongly in the wider one than in the narrower, that gain is left out, as is any smaller repulsion."}, "checks_against_measurements": ["This model missed our pass mark against published processes (70% of each outcome right, and temperatures within 50 K, better than guessing their median and 75% in order). So did an earlier version, whose cases guided its changes. It ran at its own doses, on flat faces, and is fitted to no case, but wasn't built blind to any. Growth counted, self-limited or not, at any temperature that the paper tried, unless one foreign solid stayed favoured. The figures are rev-vdW-DF2's. Its new cases are too few for a pass. Of 6 processes that grew the metal, it grew it in 3, but all of those are just old cases with one more dose. In 6 that grew an oxide or a nitride, it grew no metal, but nothing else either. For 7 precursors, its temperatures of decomposition were a mean 219 K from the published ones (42% of the absolute temperature; +162 K with its sign), or 120 K (23%; +40 K) if their carbon can become graphite, against 85 K for guessing their median. Many of the published ones are only upper bounds, and one is disputed. On the old cases, which are no test of the changes, it grew the metal in 19 of the 24 that did (RPBE in 4, and rev-vdW-DF2 in 2 if every adsorbate crowds every other), and wrongly in 3 of the 11 that didn't. It was off by 78 K (16%; +58 K) in 18 lowest reported temperatures of growth, against 47 K for guessing, and by 267 K (50%; +255 K) in 8 of decomposition, or 126 K (24%; +37 K) with graphite, against 86 K. Temperatures outside 50 to 650 °C count as those ends, and without graphite 9 of the 15 precursors didn't decompose below 650 °C. Most of the processes that grew the metal burn the ligands of Ru, Rh or Ir, and none confirms the model's growth from a chloride, or of a silicide or an aluminide.", "The model also missed our pass mark on published processes for Co, Cu, Ni, Pt, W and four nitrides, with no silicide or aluminide among them. They were listed beforehand, but the model was then changed after runs on closely related cycles, and a few weren't calculated. In rev-vdW-DF2 it grew the metal in 13 of 15 that did (7 if every adsorbate crowds every other, and 4 in RPBE), though two of those were only a Cu precursor's own decomposition. The count stayed at 13 until more of nitrogen's steps were added, which made it 14, but that came after these results had been seen, so the gain is no test. It grew the metal in just 2 of 12 more that had been set aside as poorer tests. It grew a conducting nitride in 2 of 10 that did, and only from 450 °C. Of 28 that gave an oxide, another nitride or nothing, it wrongly grew the conductor in 11 (4 with that crowding), and nothing in 14. With O₂ or O₃ as the only co-reactant, all 12 processes of Co, Cu, Ni and W really gave oxides, but it gave the metal in 7. It was off by a mean 122 K (23% of the absolute temperature; +89 K with its sign) in 11 lowest reported temperatures of growth, most of all on the nitrides, against 79 K for guessing their median. In 11 temperatures of decomposition, many only bounds and none on Cu or Ni, it was off by 264 K (51%; +264 K), or 135 K (26%; +84 K) with graphite, against 66 K. Those figures count as 650 °C the 2 that didn't grow below that, and the 7 that didn't decompose (1 with graphite).", "Against the tabulated enthalpies of 26 whole reactions of 12 precursors (halides, carbonyls and RuO₄), for each molecule of precursor, the mean absolute error was 1.57 eV (47% of the mean size) in rev-vdW-DF2, 1.59 (47%) in r²SCAN+rVV10, 1.94 (57%) in optB88-vdW and 1.76 (52%) in RPBE. Every one was too far uphill in every method, so the methods' spread doesn't show this error. VASP repeated three of them in all but RPBE, and was a further 0.05 to 0.36 eV uphill (2% to 13% of the error). In rev-vdW-DF2, 93 differences between them of over 0.3 eV (5.1 on average) were 15% off, and 95% had the right sign. So rev-vdW-DF2 missed our pass mark (0.5 eV and 15%). For 3 that burn two precursors' ligands, the mean absolute error was 5.53 eV (8.9% of the mean size) in rev-vdW-DF2, 4.46 (7.1%) in r²SCAN+rVV10, 5.67 (9.1%) in optB88-vdW and 4.88 (7.8%) in RPBE. So rev-vdW-DF2 missed our pass mark (the same).", "Against 15 barriers of small molecules on Ru, Rh, Ir and NiAl, derived from measurements (three are those of functionals that match molecular beams, one of them RPBE), the mean absolute error was 0.41 eV (46% of the mean size) in rev-vdW-DF2, 0.50 (55%) in r²SCAN+rVV10, 0.35 (39%) in optB88-vdW and 0.16 (18%) in RPBE. On average rev-vdW-DF2 put the 7 from the gas 0.56 eV (77%) too low, the 5 splittings on the surface 0.29 eV (31%) too low and the 3 recombinations 0.28 eV (22%) too high. In rev-vdW-DF2, 29 differences between them of over 0.2 eV (0.87 on average) were 58% off, and 86% had the right sign. So rev-vdW-DF2 missed our pass mark (0.2 eV and 25%, with differences under 50% off and 85% right in sign). RPBE met it. Trends between faces are barely tested. No measured case had a halogen, a precursor or a large ligand, or was on Mo or a silicide.", "Against 9 binding energies of H, O and small molecules on Ru, Rh and Ir, derived from measurements, the mean absolute error was 0.33 eV (29% of the mean size) in rev-vdW-DF2, 0.49 (43%) in r²SCAN+rVV10, 0.33 (29%) in optB88-vdW and 0.29 (25%) in RPBE. In rev-vdW-DF2, all of them were too strong. RPBE's error is mostly that of NH₃ and two alkanes, which it binds too weakly or not at all. In rev-vdW-DF2, 7 differences between them of over 0.2 eV (0.61 on average) were 25% off, and 100% had the right sign. So rev-vdW-DF2 missed our pass mark (0.2 eV and 25%, with differences under 50% off and 85% right in sign). Trends between faces are barely tested. No measured case had a halogen, a precursor or a large ligand, or was on Mo or a compound."], "this_network": {"fragments": 104, "steps": {"with a saddle": 154, "with no saddle on their lowest proposed path": 2, "with an estimated top": 1}, "layers": 20}, "how_steps_are_given": "Each functional's list is the reaction energy and the barrier (electronic, in eV), and log10 of the rate constant per second at 200, 300 and 400 °C. All are for the bare face, and count from reactants that lie apart, so crowding changes them. A rate is the constant times each reactant's coverage, and a landing's is for one site at its dose's pressure. The bonds and the prefactor are rev-vdW-DF2's, and the prefactor goes with the electronic barrier at 300 °C. The lists of fastest steps rank only scissions, chosen transfers and desorption, and not additions or most other reverse steps, which may be faster.", "cycle": {"simulation": "rev-vdW-DF2's at 325 °C", "outcome": "growth, off the film's composition, with solid Al2O3 favoured; the co-reactant by itself, from the clean face, goes on depositing its own metal", "its last cycle's balance for each Cu atom, to two figures, without traces but with side reactions, which an endless supply of gas can make huge": "Cu(acac)2(g) + 2.7 [Al(N(CH3)2)3]2(g) → 0.0051 Cu9Al4(s) + 0.029 Cu3Al(s) + 0.86 Cu(s) + 2 Al(N(CH3)2)2(acac)(g) + 1.2 Al(N(CH3)2)3(g) + 2.2 AlH(N(CH3)2)2(g) + 4.3 CH3NCH2(g) + 1.1 H2(g)", "route": "One closed route along that cycle's net flows, for one unit of Cu. Others run beside it, so its net reaction needn't be the balance. On balance this route takes up no H2.", "net": {"reaction": "Cu(acac)2(g) + [Al(N(CH3)2)3]2(g) → Cu(s) + 2 Al(N(CH3)2)2(acac)(g) + 2 CH3NCH2(g) + H2(g)", "electronic energy, and free energy at 200, 300 and 400 °C with each gas at 1 bar, in eV": {"rev-vdW-DF2": [-0.1, -2.88, -3.37, -3.86], "r²SCAN+rVV10": [0.35, -2.42, -2.92, -3.41], "optB88-vdW": [0.01, -2.77, -3.26, -3.75], "RPBE": [-1.1, -3.87, -4.37, -4.86]}, "agreement": "The functionals agree on the sign at 300 °C, where they differ by up to 1.45 eV, or 42% of its mean size.", "by_other_methods": {"about": "Enthalpy at 298 K, partly from measurement. The gases and the solid's free atoms are in each method, in Gaussians, with rev-vdW-DF2's vibrations. The atoms condense by their elements' measured enthalpies of sublimation (CRC Handbook, 2000), and a compound forms from its elements in rev-vdW-DF2. It has no spin–orbit coupling, whose lowering of a heavy atom would put deposition further downhill. No rate or simulation uses it. Against the tabulated enthalpies of 12 reductions of gaseous halides and oxides by H₂, the mean absolute error was 0.46 eV (20% of the mean size) in ωB97M-V, 0.55 (23%) in ωB97M(2) and 0.35 (15%) in CCSD(T). So ωB97M-V missed our pass mark (0.5 eV and 15%). On the 26 reactions by which the slabs' methods were checked, the mean absolute error was 0.72 eV (21% of the mean size) in ωB97M-V, 0.85 (25%) in ωB97M(2) and 0.32 (9.4%) in CCSD(T). On the 3 that burn ligands, the mean absolute error was 1.68 eV (2.7% of the mean size) in ωB97M-V, 1.68 (2.7%) in ωB97M(2) and 0.32 (2.1%) in CCSD(T) (on the 1 that gave a value). No scored case had Rh or Ir.", "enthalpy_at_25_°C_eV": {"ωB97M-V": 0.05, "ωB97M(2)": -0.04}}}, "doses": [{"dose": "Cu(acac)2", "sum": "Cu(acac)2(g) + 2 Al(N(CH3)2)2* → Cu(s) + 2 Al(N(CH3)2)2(acac)(g)", "steps": [{"step": "Cu(acac)2(g) → Cu(acac)2*", "rev-vdW-DF2": [-4.41, 0.0, 3.7, 3.7, 3.6], "r²SCAN+rVV10": [-4.57, 0.0, 3.7, 3.7, 3.6], "optB88-vdW": [-4.7, 0.0, 3.7, 3.7, 3.6], "RPBE": [-2.29, 0.0, 3.7, 3.7, 3.6]}, {"step": "Cu(acac)2* → Cu(acac)* + acac*, with no saddle by assumption", "note": "Many starts of Cu(acac)2* fell apart as they relaxed on the learned potential PET-MAD, so the simulation lets it split and rejoin with no saddle, beside any path that has one. DFT didn't test that.", "reaction_energy_eV": {"rev-vdW-DF2": -1.12, "r²SCAN+rVV10": -0.99, "optB88-vdW": -1.19, "RPBE": -0.93}}, {"step": "Cu(acac)* → Cu* + acac*", "rev-vdW-DF2": [0.08, 0.61, 7.9, 9.1, 9.9], "r²SCAN+rVV10": [0.22, 0.72, 6.7, 8.1, 9.1], "optB88-vdW": [0.07, 0.62, 7.8, 9.1, 9.9], "RPBE": [-0.35, 0.17, 12.6, 13.0, 13.1], "bonds_at_the_saddle": "Cu–O 3.33 Å", "log10_prefactor": 14.5}, {"step": "Al(N(CH3)2)2* + acac* → Al(N(CH3)2)2(acac)*", "times": "2", "note": "Its lowest proposed path only rose, with no saddle, so the barrier is a lower bound for that path.", "rev-vdW-DF2": [-0.19, 1.15, 0.6, 2.6, 4.0], "r²SCAN+rVV10": [-0.17, 1.25, -0.5, 1.7, 3.3], "optB88-vdW": [-0.29, 1.14, 0.6, 2.6, 4.1], "RPBE": [0.27, 1.35, -1.6, 0.8, 2.5], "log10_prefactor": 12.7}, {"step": "Al(N(CH3)2)2(acac)* → Al(N(CH3)2)2(acac)(g)", "times": "2", "rev-vdW-DF2": [3.17, 3.17, -11.4, -5.6, -1.6], "r²SCAN+rVV10": [3.38, 3.38, -13.7, -7.5, -3.2], "optB88-vdW": [3.43, 3.43, -14.3, -8.0, -3.6], "RPBE": [0.71, 0.71, 13.0, 13.1, 13.1], "log10_prefactor": 22.2}, {"step": "Cu* → Cu(s)", "reaction_energy_eV": {"rev-vdW-DF2": -0.56, "r²SCAN+rVV10": -0.84, "optB88-vdW": -0.5, "RPBE": -0.47}}]}, {"dose": "Al(N(CH3)2)3", "sum": "[Al(N(CH3)2)3]2(g) → 2 Al(N(CH3)2)2* + 2 CH3NCH2(g) + H2(g)", "steps": [{"step": "[Al(N(CH3)2)3]2(g) → 2 Al(N(CH3)2)3*", "rev-vdW-DF2": [-4.14, 0.0, 4.7, 4.6, 4.3], "r²SCAN+rVV10": [-4.46, 0.0, 4.7, 4.6, 4.5], "optB88-vdW": [-4.27, 0.0, 4.7, 4.6, 4.5], "RPBE": [-1.81, 0.0, -0.3, -1.7, -2.7]}, {"step": "Al(N(CH3)2)3* → Al(N(CH3)2)2* + N(CH3)2*", "times": "2", "rev-vdW-DF2": [-0.33, 0.92, 4.0, 5.6, 6.8], "r²SCAN+rVV10": [-0.21, 1.09, 2.2, 4.2, 5.6], "optB88-vdW": [-0.31, 0.91, 4.0, 5.7, 6.9], "RPBE": [-0.16, 0.78, 5.5, 6.9, 7.9], "bonds_at_the_saddle": "Al–N 3.56 Å", "log10_prefactor": 13.7}, {"step": "N(CH3)2* → CH3NCH2* + H*", "times": "2", "rev-vdW-DF2": [0.13, 0.82, 5.5, 6.9, 7.8], "r²SCAN+rVV10": [0.24, 0.82, 5.6, 6.9, 7.9], "optB88-vdW": [0.02, 0.81, 5.7, 7.0, 8.0], "RPBE": [0.24, 0.82, 5.6, 6.9, 7.9], "bonds_at_the_saddle": "C–H 1.97 Å", "log10_prefactor": 14.1}, {"step": "CH3NCH2* → CH3NCH2(g)", "times": "2", "rev-vdW-DF2": [2.05, 2.05, -3.1, 0.5, 3.1], "r²SCAN+rVV10": [2.06, 2.06, -3.2, 0.5, 3.1], "optB88-vdW": [2.19, 2.19, -4.5, -0.6, 2.1], "RPBE": [1.2, 1.2, 6.0, 8.0, 9.5], "log10_prefactor": 18.6}, {"step": "2 H* → H2*", "rev-vdW-DF2": [0.36, 0.85, 4.6, 6.1, 7.2], "r²SCAN+rVV10": [0.34, 0.98, 3.3, 5.0, 6.2], "optB88-vdW": [0.46, 0.93, 3.8, 5.4, 6.6], "RPBE": [0.26, 0.89, 4.3, 5.8, 6.9], "bonds_at_the_saddle": "H–H 0.97 Å", "log10_prefactor": 13.6}, {"step": "H2* → H2(g)", "rev-vdW-DF2": [0.05, 0.05, 12.0, 12.0, 11.9], "r²SCAN+rVV10": [0.05, 0.05, 12.1, 12.0, 11.9], "optB88-vdW": [0.06, 0.06, 11.9, 11.9, 11.8], "RPBE": [-0.01, 0.0, 12.7, 12.5, 12.4], "log10_prefactor": 12.4}]}]}, "competing_reactions": {"fastest_steps_of_each_reactant_and_ligand": {"Cu(acac)2*": [{"step": "Cu(acac)2* → Cu(acac)* + acac*, with no saddle by assumption", "values": "as above"}, {"step": "Cu(acac)2* → Cu(acac)* + acac*", "rev-vdW-DF2": [-1.12, 0.3, 9.5, 10.1, 10.6], "r²SCAN+rVV10": [-0.99, 0.41, 8.4, 9.2, 9.7], "optB88-vdW": [-1.19, 0.28, 9.8, 10.3, 10.7], "RPBE": [-0.93, 0.0, 13.0, 13.1, 13.1], "bonds_at_the_saddle": "Cu–O 2.88 Å", "log10_prefactor": 12.8}, {"step": "Cu(acac)2* → Cu(CH3C(O)CHC(CH2)O)(acac)* + H*", "rev-vdW-DF2": [-0.75, 0.7, 5.2, 6.2, 7.0], "r²SCAN+rVV10": [-0.74, 0.86, 3.5, 4.8, 5.8], "optB88-vdW": [-0.86, 0.64, 5.9, 6.8, 7.5], "RPBE": [-0.37, 0.86, 3.5, 4.8, 5.8], "bonds_at_the_saddle": "C–H 1.64 Å", "log10_prefactor": 12.4}, {"step": "Cu(acac)2* → Cu(acac)2(g)", "rev-vdW-DF2": [4.41, 4.41, -28.3, -20.1, -14.5], "r²SCAN+rVV10": [4.57, 4.57, -30.0, -21.6, -15.7], "optB88-vdW": [4.7, 4.7, -31.4, -22.7, -16.7], "RPBE": [2.29, 2.29, -5.7, -1.5, 1.4], "log10_prefactor": 18.6}], "Al(N(CH3)2)3*": [{"step": "Al(N(CH3)2)3* → Al(N(CH3)2)2* + N(CH3)2*", "values": "as above"}, {"step": "Al(N(CH3)2)3* → Al(N(CH3)2)3(g)", "rev-vdW-DF2": [3.02, 3.02, -12.4, -6.9, -3.1], "r²SCAN+rVV10": [3.28, 3.28, -15.2, -9.3, -5.1], "optB88-vdW": [3.15, 3.15, -13.8, -8.1, -4.1], "RPBE": [1.33, 1.33, 5.6, 7.9, 9.5], "log10_prefactor": 19.6}], "H2*": [{"step": "H2* → H2(g)", "values": "as above"}, {"step": "H2* → 2 H*", "rev-vdW-DF2": [-0.36, 0.49, 6.2, 6.9, 7.3], "r²SCAN+rVV10": [-0.34, 0.64, 4.6, 5.6, 6.2], "optB88-vdW": [-0.46, 0.47, 6.5, 7.1, 7.5], "RPBE": [-0.26, 0.63, 4.7, 5.7, 6.3], "bonds_at_the_saddle": "H–H 0.97 Å", "log10_prefactor": 11.2}], "acac*": [{"step": "acac* → CH3CCHC(CH3)O* + O*", "rev-vdW-DF2": [-0.55, 0.29, 8.9, 9.3, 9.7], "r²SCAN+rVV10": [-0.32, 0.53, 6.4, 7.3, 7.9], "optB88-vdW": [-0.67, 0.15, 10.4, 10.6, 10.7], "RPBE": [-0.16, 0.64, 5.2, 6.2, 7.0], "bonds_at_the_saddle": "C–O 1.98 Å", "log10_prefactor": 11.9}, {"step": "acac* → CH3C(CH)O* + CH3CO*", "rev-vdW-DF2": [0.01, 0.48, 7.0, 7.8, 8.3], "r²SCAN+rVV10": [0.18, 0.67, 5.0, 6.1, 6.9], "optB88-vdW": [-0.09, 0.38, 8.1, 8.6, 9.1], "RPBE": [0.03, 0.72, 4.4, 5.7, 6.5], "bonds_at_the_saddle": "C–C 2.10 Å", "log10_prefactor": 12.0}, {"step": "acac* → CH3C(O)CHC(CH2)O* + H*", "rev-vdW-DF2": [-0.42, 0.75, 5.1, 6.1, 6.9], "r²SCAN+rVV10": [-0.36, 0.93, 3.2, 4.6, 5.6], "optB88-vdW": [-0.51, 0.71, 5.5, 6.5, 7.2], "RPBE": [-0.21, 1.14, 0.9, 2.7, 4.0], "bonds_at_the_saddle": "C–H 1.64 Å", "log10_prefactor": 12.8}], "N(CH3)2*": [{"step": "N(CH3)2* → CH3NCH2* + H*", "values": "as above"}]}, "the_precursor_alone": {"about": "One dose and purge of the precursor on the clean face at 400 °C, in rev-vdW-DF2's simulation.", "gases_given_off_less_taken_up_per_nm2": {"Cu(acac)2(g)": -3.9, "H2(g)": 2.8, "CH3CHO(g)": 2.1, "CH2CHCHCCH2(g)": 1.7, "CH3CCH(g)": 0.84, "CH3C(O)CHCCH2(g)": 0.73, "CH2CCHCCH(g)": 0.4}, "left_on_each_nm2": {"O*": 7.2, "Al(acac)*": 2.3, "CHCC*": 1.3, "Cu*": 0.58, "CH3C(O)CHC(CH2)O*": 0.29, "Al*": 0.24}, "one_of_its_routes": "22/5 CuAl(s) + Cu(acac)2(g) → 3/5 Cu9Al4(s) + 2 Al(acac)*", "steps": [{"step": "Cu(acac)2(g) → Cu(acac)2*", "values": "as above"}, {"step": "Cu(acac)2* → Cu(acac)* + acac*, with no saddle by assumption", "values": "as above"}, {"step": "Cu(acac)* → Cu* + acac*", "values": "as above"}, {"step": "Cu* → Cu(s)", "values": "as above"}, {"step": "9/5 CuAl(s) → 1/5 Cu9Al4(s) + Al*", "times": "22/9", "reaction_energy_eV": {"rev-vdW-DF2": 0.4, "r²SCAN+rVV10": 0.63, "optB88-vdW": 0.31, "RPBE": 0.45}}, {"step": "Al* + acac* → Al(acac)*", "times": "2", "note": "Its top is the highest of several saddles.", "rev-vdW-DF2": [-0.51, 0.72, 4.9, 6.2, 7.2], "r²SCAN+rVV10": [-0.54, 0.8, 4.0, 5.5, 6.5], "optB88-vdW": [-0.51, 0.75, 4.5, 5.9, 6.9], "RPBE": [0.03, 0.57, 6.5, 7.5, 8.3], "bonds_at_the_saddle": "Al–O 1.79 Å", "log10_prefactor": 12.5}, {"step": "9/4 Cu(s) + Al* → 1/4 Cu9Al4(s)", "times": "4/9", "reaction_energy_eV": {"rev-vdW-DF2": -0.84, "r²SCAN+rVV10": -1.13, "optB88-vdW": -0.69, "RPBE": -0.91}}]}, "by_thermodynamics": {"about": "Each reactant's most favourable overall reaction by itself or with the film, whatever its rate, among the calculated solids and this network's gases, by rev-vdW-DF2's free energy at 300 °C.", "Cu(acac)2": {"reaction": "106/5 CuAl(s) + Cu(acac)2(g) → 37/15 Cu9Al4(s) + 4/3 Al2O3(s) + 13/6 Al4C3(s) + 7/2 CH4(g)", "electronic energy, and free energy at 200, 300 and 400 °C with each gas at 1 bar, in eV": {"rev-vdW-DF2": [-17.23, -18.26, -18.37, -18.51], "r²SCAN+rVV10": [-18.86, -19.88, -20.0, -20.13], "optB88-vdW": [-18.73, -19.76, -19.87, -20.01], "RPBE": [-13.02, -14.05, -14.16, -14.3]}, "agreement": "The functionals agree on the sign at 300 °C, where they differ by up to 5.84 eV, or 32% of its mean size."}, "Al(N(CH3)2)3": {"reaction": "72/5 CuAl(s) + [Al(N(CH3)2)3]2(g) → 8/5 Cu9Al4(s) + Al4C3(s) + 6 AlN(s) + 9 CH4(g)", "electronic energy, and free energy at 200, 300 and 400 °C with each gas at 1 bar, in eV": {"rev-vdW-DF2": [-17.94, -23.33, -24.26, -25.19], "r²SCAN+rVV10": [-19.57, -24.96, -25.89, -26.82], "optB88-vdW": [-19.13, -24.52, -25.45, -26.38], "RPBE": [-16.71, -22.1, -23.03, -23.96]}, "agreement": "The functionals agree on the sign at 300 °C, where they differ by up to 2.86 eV, or 12% of its mean size."}, "H2": "none"}, "decomposition_in_the_gas": {"method": "Single points in Gaussian bases in our DFT code, on PBE0-D3(BJ) structures, for the single steps that a search with the learned potential OrbMol-v2 found likeliest. Saddles have transition-state theory's rates, and bonds that break without one a ceiling, from rejoining at every collision. The rates are for 10 Pa of the vapour in 100 Pa of N2, and are forward ones alone, so less is lost where the products rejoin. Surfaces, chains and routes of several steps aren't counted, and can be far faster. Against 5 measured rates of silanes' and aluminium alkyls' eliminations at high pressure, the rates were off by a mean factor of 18.1 in ωB97M-V, 19.8 in PBE0-D3(BJ) and 86.0 in r²SCAN-D4. As free-energy barriers, in ωB97M-V, 8 differences between them of over 0.2 eV (0.68 on average) were 29% off, and 100% had the right sign. So ωB97M-V missed our pass mark (tenfold, with differences under 50% off and 85% right in sign). No transition metal's rate was checked, nor the slowing at low pressure. These rates aren't in the simulation.", "Cu(acac)2": {"fastest_at_400_°C": "Cu(acac)2 → Cu(acac) + acac", "log10 of a ceiling on the calculated channels' forward rate per second at 200, 300 and 400 °C": {"ωB97M-V": [-11.2, -6.0, -2.1], "PBE0-D3(BJ)": [-11.6, -6.8, -3.0], "r²SCAN-D4": [-8.2, -4.2, -1.4], "ωB97M(2)": [-9.2, -4.1, -0.4]}}, "Al(N(CH3)2)3": {"fastest_at_400_°C": "Al(N(CH3)2)3 → AlH(N(CH3)2)2 + CH3NCH2", "doubts": ["These are the rates of the route through single Al(N(CH3)2)3 alone, and neither the vapour's rate nor a ceiling on it: at 300 °C it's mostly oligomers, which may decompose far faster by themselves.", "Some of these results are doubtful; see the notes after them."], "log10 of the calculated channels' forward rate per second at 200, 300 and 400 °C": {"ωB97M-V": [-10.5, -5.0, -1.2], "PBE0-D3(BJ)": [-9.6, -4.3, -0.5], "r²SCAN-D4": [-8.3, -3.2, 0.4], "ωB97M(2)": [-10.5, -5.0, -1.2], "CCSD(T)": [-10.8, -5.3, -1.4]}, "notes_on_the_results": {"doubts": ["The splitting of Al2(N(CH3)2)6 isn't counted as decomposition. In ωB97M-V, under 0.1% of the formula units in 10 Pa are single Al(N(CH3)2)3 at 100 °C, and 16.8% at 400 °C. The total lacks their reactions with each other, and the oligomers' own channels."]}}, "H2": {"fastest_at_400_°C": "H2 → 2 H", "log10 of a ceiling on the calculated channels' forward rate per second at 200, 300 and 400 °C": {"ωB97M-V": [-39.8, -31.6, -25.8], "PBE0-D3(BJ)": [-38.0, -30.1, -24.5], "r²SCAN-D4": [-39.4, -31.3, -25.6], "ωB97M(2)": [-39.8, -31.6, -25.8], "CCSD(T)": [-40.2, -31.9, -26.1]}}}}, "simulated_growth": {"about": "Simulated every 25 °C. Growth is the metal's atoms a nm² in the last cycle, and counts from 0.15. It's unlimited, as in chemical vapour deposition, if it's over 30 or if a dose of the precursor by itself still deposits over a quarter as much after 200 to 1,900 s of it, on the shared steps, which lack any traps or routes that this cycle's add. That deposit may then still be changing, by tenfold or more. What one reactant deposits otherwise is named at about that share, and etching is a net loss of the metal. Such rates assume an endless supply of gas. Self-limited growth needn't be saturated, since the cycle may clear the residues that stop a reactant by itself. A window is where growth is self-limited, the metal's share of the deposit is within 9 at.% of the film's, the precursor doesn't go on depositing with its residues, and no foreign solid is named. One is named only if it's favoured at the end of every dose (in unlimited growth, of the precursor's), among the elements and the incomplete set of compounds, nearly all binary, that were calculated. The face also has to hold over one atom a nm² of each of its foreign elements, even if only in whole ligands, so a solid may be favoured within a window too. Of several, the one that gains most for each of its atoms is named, though another may be more stable. Where the cycles swing, and no solid passes that test in all of them, one that passes it in over half of them is named. All four functionals put every checked deposition from a halide, a carbonyl or RuO4 too far uphill, by about half of its enthalpy's mean size, so a lack of growth, or etching, may be false even where they agree.", "doubt": "Any metal from the precursor by itself grows at this compound face's rates, though it would soon cover the face, so such growth may be false. As the precursor lands, a ligand already lets go of much of its hold on the metal, so its binding includes that, and its first barriers aren't those of the whole molecule. Whether a search finds such a form is partly chance, and can make similar precursors' binding differ by over 2 eV. The precursor's carbon has no sink in the model's main runs, so any that stays shuts the face, and limits the growth by assumption. A lack of deposition by the precursor alone, or a window's upper end, is therefore no sign that it's stable. In the other limit, if its carbon can also become graphite with no barrier, which may be too easy, the precursor alone still stops up to 650 °C in rev-vdW-DF2. Other residues, or fragments that don't reach bare C, can still shut the face, so that is no sign of stability either. At 275 °C in r²SCAN+rVV10 the cycles don't settle, but swing, and their mean is given. Such swings need the model's uniform layer, and may not be real. Near or below the simulated amounts of O*, DFT's layers rebuild the face or react, so their saturation is unsure, and a real face may go on reacting.", "rev-vdW-DF2": {"outcomes": {"50 to 75 °C": "no growth of CuAl, with solid Al2O3 favoured", "100 to 300 °C": "no growth of CuAl, with solid Al2O3 favoured; the co-reactant by itself, from the clean face, goes on depositing its own metal", "325 to 350 °C": "growth, off the film's composition, with solid Al2O3 favoured; the co-reactant by itself, from the clean face, goes on depositing its own metal", "375 to 425 °C": "no growth of CuAl, with solid Al2O3 favoured; the co-reactant by itself, from the clean face, goes on depositing its own metal", "450 to 525 °C": "growth, off the film's composition, with solid Al2O3 favoured; the co-reactant by itself, from the clean face, goes on depositing its own metal", "550 to 650 °C": "the cycles deposit an excess of the co-reactant's metal, off the film's composition; a dose converts or removes nearly all of the main solid within reach, so the amounts may depend on that assumed depth; the co-reactant by itself, from the clean face, goes on depositing its own metal"}, "°C": [100, 150, 200, 250, 300, 350, 400], "Cu in a cycle": [0, 0, 0, 0.021, 0.079, 0.23, 0.029], "Al in a cycle": [0, 0, 0, 0, 0, 0.066, 0.013], "Cu from the precursor alone, with no sink for its carbon": [0, 0, 0, 0, 0, 0, 0], "Cu from the precursor alone, if its residues can form solids, and its carbon graphite, with no barrier": [0, 0, 0, 0, 0, 0, 0], "atoms from Al(N(CH3)2)3 alone, in one dose after a long exposure of the clean face": [0.46, 34, 1100, 17000, 180000, 1200000, 5600000], "still_changing_in_the_last_cycle": "250 and 350 to 375 °C", "earlier_cycles_that_did_grow_where_the_last_doesn't,_if_ten_or_more": {"250 °C": 32, "275 °C": 12, "375 °C": 26, "400 °C": 13}, "where_the_layer_swings_from_cycle_to_cycle_so_that_the_last_ones'_mean_is_given": "500 °C", "C left in broken ligands by its first dose": [13, 12, 12, 11, 10, 6.0, 5.5], "at_300_°C_where_the_cycles_give_no_growth": {"left_on_each_nm2": {"O*": 11, "Cu*": 8.1, "Al(N(CH3)2)3*": 1.6, "Al(N(CH3)2)2*": 0.17}, "most_limiting_step": "None was found within a few cycles, but making N(CH3)2* → CH3NCH2* + H* ten times faster both ways helps later. Over the last 20 of 200 more cycles the mean growth is 0.22 with that haste, and 0.079 without. No other step was followed so long."}}, "r²SCAN+rVV10": {"outcomes": {"50 to 150 °C": "no growth of CuAl, with solid Al2O3 favoured", "175 to 275 °C": "no growth of CuAl, with solid Al2O3 favoured; the co-reactant by itself, from the clean face, goes on depositing its own metal", "300 °C": "growth, off the film's composition, with solid Al2O3 favoured; the co-reactant by itself, from the clean face, goes on depositing its own metal", "325 °C": "no growth of CuAl, with solid Al2O3 favoured; the co-reactant by itself, from the clean face, goes on depositing its own metal", "350 to 375 °C": "growth, off the film's composition, with solid Al2O3 favoured; the co-reactant by itself, from the clean face, goes on depositing its own metal", "400 to 450 °C": "no growth of CuAl, with solid Al2O3 favoured; the co-reactant by itself, from the clean face, goes on depositing its own metal", "475 to 500 °C": "growth, off the film's composition, with solid Al2O3 favoured; the co-reactant by itself, from the clean face, goes on depositing its own metal", "525 °C": "growth, with solid Al2O3 favoured; the co-reactant by itself, from the clean face, goes on depositing its own metal", "550 to 600 °C": "the cycles deposit an excess of the co-reactant's metal, off the film's composition, with solid Al2O3 favoured; the co-reactant by itself, from the clean face, goes on depositing its own metal", "625 to 650 °C": "the cycles deposit an excess of the co-reactant's metal, off the film's composition; the co-reactant by itself, from the clean face, goes on depositing its own metal"}, "°C": [100, 150, 200, 250, 300, 350, 400], "Cu in a cycle": [0, 0, 0.012, 0.062, 0.23, 0.27, 0.01], "Al in a cycle": [0, 0, 0, 0, 0, 0.0095, 0.0075], "Cu from the precursor alone, with no sink for its carbon": [0, 0, 0, 0, 0, 0, 0], "Cu from the precursor alone, if its residues can form solids, and its carbon graphite, with no barrier": [0, 0, 0, 0, 0, 0, 0], "atoms from Al(N(CH3)2)3 alone, in one dose after a long exposure of the clean face": [0, 0.042, 2.3, 69, 1200, 13000, 100000], "still_changing_in_the_last_cycle": "225 to 250, 300 and 425 to 450 °C", "earlier_cycles_that_did_grow_where_the_last_doesn't,_if_ten_or_more": {"250 °C": 35, "325 °C": 76}, "where_the_layer_swings_from_cycle_to_cycle_so_that_the_last_ones'_mean_is_given": "275 and 525 °C", "C left in broken ligands by its first dose": [14, 13, 13, 12, 12, 7.7, 5.1], "at_275_°C_where_the_cycles_give_no_growth": {"left_on_each_nm2": {"O*": 5.3, "Cu*": 3.1, "CH3C(CH)O*": 2.7, "Al(N(CH3)2)3*": 1.5}}}, "optB88-vdW": {"outcomes": {"50 to 75 °C": "no growth of CuAl, with solid Al2O3 favoured", "100 to 450 °C": "no growth of CuAl, with solid Al2O3 favoured; the co-reactant by itself, from the clean face, goes on depositing its own metal", "475 to 500 °C": "growth, off the film's composition, with solid Al2O3 favoured; the co-reactant by itself, from the clean face, goes on depositing its own metal", "525 °C": "growth, with solid Al2O3 favoured; the co-reactant by itself, from the clean face, goes on depositing its own metal", "550 to 650 °C": "the cycles deposit an excess of the co-reactant's metal, off the film's composition; a dose converts or removes nearly all of the main solid within reach, so the amounts may depend on that assumed depth; the co-reactant by itself, from the clean face, goes on depositing its own metal"}, "°C": [100, 150, 200, 250, 300, 350, 400], "Cu in a cycle": [0, 0, 0, 0.0073, 0.014, 0.04, 0.029], "Al in a cycle": [0, -0.0065, 0, 0, 0, 0.015, 0.013], "Cu from the precursor alone, with no sink for its carbon": [0, 0, 0, 0, 0, 0, 0], "Cu from the precursor alone, if its residues can form solids, and its carbon graphite, with no barrier": [0, 0, 0, 0, 0, 0, 0], "atoms from Al(N(CH3)2)3 alone, in one dose after a long exposure of the clean face": [0.57, 44, 210, 2000, 72000, 840000, 3600000], "still_changing_in_the_last_cycle": "150, 200, 250, 325 and 375 to 425 °C", "earlier_cycles_that_did_grow_where_the_last_doesn't,_if_ten_or_more": {"325 °C": 22, "375 °C": 15, "400 °C": 10}, "where_the_layer_swings_from_cycle_to_cycle_so_that_the_last_ones'_mean_is_given": "500 °C", "C left in broken ligands by its first dose": [12, 11, 11, 11, 10, 8.8, 5.8], "at_400_°C_where_the_cycles_give_no_growth": {"left_on_each_nm2": {"O*": 11, "Cu*": 4.5, "Al(N(CH3)2)2*": 0.95, "Al(N(CH3)2)3*": 0.31}, "most_limiting_step": "N(CH3)2* → CH3NCH2* + H*, in the dose and purge of Al(N(CH3)2)3. Its barrier on the bare face is 0.81 eV. Made ten times faster both ways, it raises the growth a few cycles later from 0.028 to 0.13, the most of 16 tried that pile up no residue. Over the last 20 of 200 more cycles the mean growth is 0.044 with that haste, and 0.018 without."}}, "RPBE": {"outcomes": {"50 °C": "no growth of CuAl, with solid Al2O3 favoured", "75 to 100 °C": "no growth of CuAl, with solid Al2O3 favoured; the co-reactant by itself, from the clean face, goes on depositing its own metal", "125 to 150 °C": "no growth of CuAl, with solid C favoured; the co-reactant by itself, from the clean face, goes on depositing its own metal", "175 to 525 °C": "no growth of CuAl, with solid Al2O3 favoured; the co-reactant by itself, from the clean face, goes on depositing its own metal", "550 °C": "the cycles deposit an excess of the co-reactant's metal, with solid Al2O3 favoured; the co-reactant by itself, from the clean face, goes on depositing its own metal", "575 to 600 °C": "the cycles deposit an excess of the co-reactant's metal, off the film's composition, with solid Al2O3 favoured; the co-reactant by itself, from the clean face, goes on depositing its own metal", "625 to 650 °C": "the cycles deposit an excess of the co-reactant's metal, off the film's composition; the co-reactant by itself, from the clean face, goes on depositing its own metal"}, "°C": [100, 150, 200, 250, 300, 350, 400], "Cu in a cycle": [0.029, 0, -0.0069, -0.015, 0, 0, 0], "Al in a cycle": [0, 0, -0.0072, -0.015, 0, 0, 0], "Cu from the precursor alone, with no sink for its carbon": [0, 0, 0, 0, 0, 0, 0], "Cu from the precursor alone, if its residues can form solids, and its carbon graphite, with no barrier": [0, 0, 0, 0, 0, 0, 0], "atoms from Al(N(CH3)2)3 alone, in one dose after a long exposure of the clean face": [20, 910, 12000, 76000, 180000, 100000, 39000], "still_changing_in_the_last_cycle": "100, 275 and 525 °C", "where_the_layer_swings_from_cycle_to_cycle_so_that_the_last_ones'_mean_is_given": "550 to 600 °C", "C left in broken ligands by its first dose": [12, 8.4, 7.8, 7.6, 7.3, 6.3, 3.0], "at_400_°C_where_the_cycles_give_no_growth": {"left_on_each_nm2": {"O*": 8.2, "Cu*": 1.2, "Al*": 0.47}, "most_limiting_step": "OH* + H* → H2O*, in the dose and purge of H2. Its barrier on the bare face is 1.29 eV. Made ten times faster both ways, it raises the growth a few cycles later from 0.00023 to 0.0011, the most of 46 tried that pile up no residue. Over the last 20 of 200 more cycles the mean growth is 0.0011 with that haste, and 0.00023 without."}}, "rev-vdW-DF2, if every adsorbate crowds every other": {"50 to 175 °C": "no growth of CuAl, with solid Al2O3 favoured", "200 to 650 °C": "no growth of CuAl, with solid Al2O3 favoured; the co-reactant by itself, from the clean face, goes on depositing its own metal"}}, "one_simulated_cycle": {"about": "Cycle 100 of rev-vdW-DF2's simulation at 325 °C, on each nm². Only the largest amounts are given.", "doses": [{"dose": "Cu(acac)2", "gases_given_off_less_taken_up": {"Al(N(CH3)2)2(acac)(g)": 0.21, "Cu(acac)2(g)": -0.15, "CH3NCH2(g)": 0.066, "H2(g)": 0.033, "Al(N(CH3)2)3(g)": 0.023}, "left_after_its_purge": {"O*": 11, "Cu*": 8.2, "Al(N(CH3)2)3*": 1.2, "Al(N(CH3)2)2(acac)*": 0.096, "Al(N(CH3)2)2*": 0.064}, "change_in_solids": {"Cu(s)": 0.16}}, {"dose": "Al(N(CH3)2)3", "gases_given_off_less_taken_up": {"CH3NCH2(g)": 0.56, "[Al(N(CH3)2)3]2(g)": -0.42, "AlH(N(CH3)2)2(g)": 0.34, "H2(g)": 0.11, "Al(N(CH3)2)2(acac)(g)": 0.097, "Al(N(CH3)2)3(g)": 0.059}, "left_after_its_purge": {"O*": 11, "Cu*": 8.2, "Al(N(CH3)2)3*": 1.4, "Al(N(CH3)2)2*": 0.27}, "change_in_solids": {"Cu(s)": -0.024}}, {"dose": "H2", "gases_given_off_less_taken_up": {"Al(N(CH3)2)3(g)": 0.097, "CH3NCH2(g)": 0.038, "H2(g)": 0.018}, "left_after_its_purge": {"O*": 11, "Cu*": 8.2, "Al(N(CH3)2)3*": 1.3, "Al(N(CH3)2)2*": 0.31}, "change_in_solids": {}}]}, "simulated_window_up_to_400_°C": {"rev-vdW-DF2": "none", "r²SCAN+rVV10": "none", "optB88-vdW": "none", "RPBE": "none", "agreement": "No functional has one.", "rev-vdW-DF2, if every adsorbate crowds every other": "none"}}